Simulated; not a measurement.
{"formula": "NaH3Se2O6", "space_group": "P2_1/c", "property": "relaxed structure and ground state", "method": {"name": "LDA", "program": "dft", "in_general": "The crystal is relaxed with density functional theory in a plane-wave PAW code, using LDA, the local density approximation, with spin. DFT starts from a learned potential's guess (PET-MAD or PET-OMat) where that lies near the starting structure, and from the starting structure too where the guess goes far. A few collinear magnetic orders are tried wherever a moment survives, and the relaxation keeps the starting symmetry unless such an order lowers it. All this is at 0 K, for perfectly ordered crystals, without zero-point energy, spin–orbit coupling, a Hubbard U or long-range dispersion forces.", "caveats": ["Its PAW files were made for PBE, and in tests two programs' LDA formation energies typically differed by 0.01 eV per atom, and by 0.02 in oxides.", "In the real crystal, each H lies in one of two places at random. Here a third of them lie midway between those places, and the rest in one of them."]}, "values": {"volume_Å3_per_atom": 10.6, "density_g_per_cm3": 3.65, "formation_energy_eV_per_atom": -1.306, "band_gap_eV": 4.21, "least_direct_gap_eV": 4.51, "magnetic_order": "none"}, "structure": {"cell": {"a": 5.613, "b": 4.523, "c": 11.425, "beta": 118.68}, "sites": [["Na", "2a", 0, 0, 0], ["H", "2b", 0.5, 0, 0], ["H", "4e", 0.2606, 0.0241, 0.672], ["Se", "4e", 0.3279, 0.5918, 0.8307], ["O", "4e", 0.1264, 0.7047, 0.1942], ["O", "4e", 0.3376, 0.7004, 0.4589], ["O", "4e", 0.3541, 0.2102, 0.6495]], "relaxed_in": "LDA", "starting_structure": "a calculated one from the Materials Cloud three-dimensional crystals database, as copied in the data set Massive Atomic Diversity", "before_relaxation": {"space_group": "P2_1/c", "cell": {"a": 5.742, "b": 4.739, "c": 11.572, "beta": 118.09}, "sites": [["Na", "2a", 0, 0, 0], ["H", "2b", 0.5, 0, 0], ["H", "4e", 0.2693, 0.029, 0.672], ["Se", "4e", 0.331, 0.6072, 0.8315], ["O", "4e", 0.1386, 0.7033, 0.1956], ["O", "4e", 0.3416, 0.6914, 0.4582], ["O", "4e", 0.3522, 0.2077, 0.6484]]}}, "notes_on_the_results": {"notes": ["Relaxed NaH₃Se₂O₆: space group P2_1/c, 24 atoms in the primitive cell, 10.60 Å³ per atom, 3.65 g/cm³", "Neighbours: Na has 6 O (2 at 2.31, 2 at 2.34 and 2 at 2.39 Å) [NaO₆ octahedron, angles 82 to 98°]. H1 has 2 O at 1.21 Å (180° apart). H2 has 2 O at 1.09 and 1.37 Å (176° apart). Se has 3 O (1 at 1.69, 1 at 1.72 and 1 at 1.77 Å) [SeO₃ trigonal pyramid]. O1 has 1 H at 1.37 Å, 1 Se at 1.69 Å and 1 Na at 2.39 Å. O2 and O3 have 1 H at 1.09 to 1.21 Å, 1 Se at 1.72 to 1.77 Å and 1 Na at 2.31 to 2.34 Å.", "Formation energy: −1.306 eV per atom, from bcc Na (space group Im-3m), H₂ molecules, trigonal Se (space group P3_121) and O₂ molecules.", "Magnetism: no moments survive from a start with parallel spins.", "Band gap (LDA): 4.21 eV, indirect, from Γ to a point near k = (0.5, 0.1, 0). The least direct gap is 4.51 eV, at the zone-boundary point k = (0.5, 0, 0). Here k is in the reciprocal axes of the conventional cell."]}, "run_times": {"this_calculation": ["The learned potential PET-MAD, first guess at the structure, which DFT may not use (24 atoms): 14 s on 4 vCPUs (AMD EPYC).", "LDA single point, 2 runs (24 atoms): 13 s (36 k-points, spin-polarised) and 14 s (150 k-points) on 4 vCPUs (AMD EPYC).", "LDA relaxation (24 atoms, 36 k-points, 11 steps): 8 s on 16 vCPUs (AMD EPYC).", "LDA single point with band energies (24 atoms, 40 k-points, bands at 65 k-points): 8 s on 16 vCPUs (Intel Xeon).", "LDA single point with band energies (24 atoms, 40 k-points, bands at 26 k-points): 10 s on 4 vCPUs (AMD EPYC).", "Together these used 7.7 vCPU-minutes."]}}